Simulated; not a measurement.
{"formula": "GaGeO3", "space_group": "P-31m", "property": "Seebeck coefficient against doping and temperature", "of": {"carriers": "electrons"}, "method": {"name": "Boltzmann equation at a constant relaxation time, on r²SCAN's bands with spin–orbit coupling", "program": "The DFT code and BoltzTraP2 26.3.1"}, "notes": ["BoltzTraP2 interpolated the bands from 214 k-points that symmetry leaves distinct, and misses further points near the edges by about 1 meV.", "Each mass is that of one parabolic band with as many electrons and the same conductivity or Seebeck coefficient.", "The values without an axis are for grains of all orientations side by side.", "While one sign of carrier conducts, the coefficient depends on how the relaxation time changes with energy, and not on its length. The second set of values has scattering in proportion to the density of states, which in doped crystals missed measurements by more, nearly always falling short, and sometimes had the wrong sign.", "The highest power factor is sought among the dopings of 10¹⁷ to 10²¹ per cm³ that give the coefficient the carriers' own sign, and leave the Fermi level within 0.5 eV of the gap.", "Doping only moves the Fermi level in the static crystal's bands, which is crude at 10²¹ per cm³. Phonon drag and polarons are left out, and whether the crystal can be so doped or so heated isn't calculated.", "The remaining notes are on the crystal's structure and ground state.", "The gap in r²SCAN is typically 20 to 30% too narrow, by our tests."], "caution": "Some of these results are doubtful; see the notes after them.", "structure": {"cell": {"a": 4.956, "c": 5.845}, "sites": [["Ga", "2c", "1/3", "2/3", 0], ["Ge", "2e", 0, 0, 0.2933], ["O", "6k", 0.3378, 0, 0.1868]], "relaxed_in": "r²SCAN", "starting_structure": "a calculated one from the Alexandria database"}, "values": {"net_doping_per_cm3": [1e+18, 1e+19, 1e+20, 1e+21], "seebeck_coefficient_microvolt_per_K": {"300 K": [-339, -156, -43, null], "600 K": [-429, -237, -84, null], "900 K": [-484, -289, -119, null]}, "seebeck_coefficient_with_scattering_by_density_of_states_microvolt_per_K": {"300 K": [-290, -117, -24, null], "600 K": [-379, -190, -50, null], "900 K": [-430, -237, -75, null]}, "seebeck_coefficient_by_axis_microvolt_per_K": {"a": {"300 K": [-339, -157, -44, null], "600 K": [-430, -238, -84, null], "900 K": [-484, -289, -120, null]}, "c": {"300 K": [-338, -156, -43, null], "600 K": [-428, -236, -83, null], "900 K": [-482, -287, -118, null]}}, "conductivity_over_relaxation_time_1e18_per_ohm_m_s": {"300 K": [0.093, 0.91, 8.2, null], "600 K": [0.089, 0.88, 8.1, null], "900 K": [0.085, 0.84, 7.8, null]}, "conductivity_over_relaxation_time_by_axis_1e18_per_ohm_m_s": {"a": {"300 K": [0.082, 0.8, 7.3, null], "600 K": [0.078, 0.78, 7.2, null], "900 K": [0.075, 0.75, 7.0, null]}, "c": {"300 K": [0.12, 1.1, 10, null], "600 K": [0.11, 1.1, 9.8, null], "900 K": [0.1, 1.0, 9.6, null]}}, "fermi_level_above_the_conduction_band_bottom_eV": {"300 K": [-0.04, 0.04, 0.24, null], "600 K": [-0.13, 0.0, 0.23, null], "900 K": [-0.24, -0.05, 0.21, null]}, "conductivity_mass_in_electron_masses": {"300 K": [0.3, 0.31, 0.34, null], "600 K": [0.32, 0.32, 0.35, null], "900 K": [0.33, 0.33, 0.36, null]}, "seebeck_mass_in_electron_masses": {"300 K": [0.3, 0.3, 0.31, null], "600 K": [0.3, 0.3, 0.32, null], "900 K": [0.31, 0.31, 0.32, null]}, "highest_power_factor_over_relaxation_time_1e10_W_per_m_K2_s": {"300 K": 2.3, "600 K": 6.2, "900 K": 11}, "doping_at_that_power_factor_per_cm3": {"300 K": 1e+19, "600 K": 4e+19, "900 K": 7e+19}, "seebeck_coefficient_at_that_power_factor_microvolt_per_K": {"300 K": -136, "600 K": -136, "900 K": -138}, "gap_of_these_bands_eV": 3.0}, "ground_state": {"method": "r²SCAN", "program": "dft", "energy_above_hull_meV_per_atom": 44, "magnetic_order": "none"}, "notes_on_the_results": {"notes": ["The bands have a gap of 3.00 eV, against a gap of 3.00 eV without spin–orbit coupling.", "Within 0.3 eV of their bottom, the conduction bands have minima at A (one valley). Valleys with a barrier of under 15 meV between them count as one.", "A null Seebeck coefficient at one doping is where the Fermi level would lie over 0.5 eV beyond the gap, which wasn't calculated."], "on_the_method": {"known_error": "In our only tests with gaps over 1 eV in r²SCAN, on three oxides and TiCoSb, whose gaps reach 2.2 eV, it fell short of all 14 measured coefficients, typically by a third."}}, "run_times": {"this_property": ["r²SCAN+SOC single point with band energies (10 atoms, 81 k-points, bands at 55 k-points): 13 s on 4 vCPUs (AMD EPYC 9R45).", "r²SCAN+SOC single point with band energies (10 atoms, 81 k-points, bands at 158 k-points): 3 s on one H100 GPU.", "r²SCAN+SOC single point with band energies (10 atoms, 81 k-points, bands at 41 k-points): 5 s on 16 vCPUs (AMD EPYC).", "BoltzTraP2, band interpolation and Boltzmann transport (10 atoms, 6 bands, 214 irreducible k-points): 7 s on 4 vCPUs (Intel Xeon).", "BoltzTraP2, band interpolation and search for valleys (10 atoms, 6 bands, 214 irreducible k-points): 3 s on 4 vCPUs (Intel Xeon).", "Together these used 2.9 vCPU-minutes and 3 s of an H100."]}}